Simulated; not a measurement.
{"material": "amorphous Si₆₅Ba₃₅ oxynitride with 55% N", "nominal_atomic_percent": {"Ba": 15.26, "N": 31.03, "O": 25.38, "Si": 28.33}, "how_its_cells_were_made": "The learned potential PET-MAD-S 1.6 cooled 6 melts of about 102 atoms (starting temperature 3400 to 4200 K) at 76 to 93 K/ps, with its pressure corrected to DFT's, to 45% of their starting temperature, and then to 300 K in a few ps. VASP, in r²SCAN+rVV10 without spin, then relaxed each glass's atoms and volume at 0 K. Springs kept the hot anions from pairing. So fast a quench leaves more disorder than a real glass has, and the composition may really crystallise or unmix.", "cell": "Number 2 of 6. One cell's values scatter about the glass's.", "atoms_in_the_cell": {"Ba": 16, "N": 32, "O": 26, "Si": 29}, "structure": {"method": "A learned potential's quench, last relaxed in r²SCAN+rVV10 by our DFT code.", "cubic_cell_side_angstrom": 11.658, "positions_angstrom": {"Ba": [[3.11, 0.67, 3.76], [10.36, 3.9, 7.3], [4.65, 4.44, 4.08], [0.88, 5.11, 2.71], [2.46, 11.48, 7.99], [7.57, 3.09, 8.96], [10.45, 7.74, 5.78], [6.54, 3.03, 1.28], [5.05, 8.02, 1.5], [5.76, 9.74, 5.04], [5.5, 6.69, 7.43], [11.23, 9.66, 9.44], [9.54, 0.47, 6.84], [8.76, 11.66, 2.3], [3.39, 4.99, 10.65], [0.85, 9.67, 2.04]], "N": [[6.59, 11.63, 10.9], [2.22, 9.75, 10.38], [1.41, 4.78, 8.38], [1.3, 6.74, 6.89], [9.53, 4.99, 1.31], [4.75, 0.94, 1.52], [3.43, 2.75, 8.44], [3.53, 8.17, 5.76], [0.75, 2.13, 7.77], [1.63, 3.0, 10.47], [9.02, 2.18, 0.62], [1.5, 7.48, 0.59], [1.02, 7.27, 9.77], [11.48, 1.61, 5.32], [5.44, 2.55, 6.33], [11.6, 3.07, 1.01], [5.55, 0.94, 8.52], [9.75, 9.13, 2.2], [8.36, 2.79, 5.59], [2.75, 2.18, 5.79], [10.53, 6.37, 8.33], [3.59, 4.78, 6.49], [11.47, 0.65, 2.56], [10.35, 7.45, 11.52], [6.96, 0.46, 5.96], [10.06, 3.04, 3.24], [3.98, 1.09, 10.77], [8.08, 7.51, 0.99], [9.15, 0.8, 9.73], [9.14, 10.11, 11.3], [3.93, 7.78, 10.61], [7.52, 10.45, 8.86]], "O": [[0.23, 5.22, 11.26], [8.61, 5.72, 10.47], [6.39, 2.17, 3.72], [9.55, 9.55, 7.33], [0.91, 4.19, 5.82], [3.68, 3.39, 1.04], [10.54, 3.07, 10.19], [4.78, 10.12, 9.18], [7.09, 8.61, 6.83], [6.44, 6.12, 5.1], [1.09, 9.4, 6.94], [9.28, 5.24, 5.05], [8.45, 7.28, 3.83], [1.33, 8.08, 4.51], [4.59, 10.18, 0.13], [4.33, 11.5, 6.29], [7.04, 9.28, 2.82], [8.0, 5.44, 8.01], [7.67, 4.54, 3.44], [3.39, 6.62, 3.33], [11.31, 0.76, 11.45], [3.39, 9.29, 3.19], [5.47, 3.29, 10.15], [8.37, 7.91, 9.03], [1.24, 2.79, 3.38], [2.04, 1.14, 1.1]], "Si": [[5.1, 0.11, 0.11], [3.9, 9.5, 10.44], [3.48, 1.82, 0.66], [0.22, 3.6, 11.07], [11.51, 1.98, 3.67], [2.21, 8.06, 10.77], [7.84, 5.89, 4.41], [5.51, 0.84, 6.78], [1.96, 5.12, 6.75], [9.38, 8.74, 0.54], [0.41, 1.39, 1.15], [6.87, 2.04, 5.26], [3.82, 3.07, 6.74], [8.1, 9.13, 7.95], [1.9, 8.21, 6.22], [1.1, 2.41, 6.09], [9.1, 6.23, 0.32], [1.7, 3.06, 8.81], [8.91, 3.7, 4.3], [8.29, 8.3, 2.55], [6.05, 11.16, 9.29], [9.96, 1.65, 10.93], [3.02, 7.99, 4.13], [8.93, 6.36, 8.95], [8.24, 11.14, 10.34], [0.56, 6.32, 8.45], [4.58, 2.06, 9.51], [9.93, 3.39, 1.49], [0.25, 6.84, 11.3]]}}, "density": {"method": "The volume that VASP's r²SCAN+rVV10 gave after the learned potential's quench.", "known_error": "It was 4% from the measured density (root mean square) in 45 oxide glasses and dense films.", "g_per_cm3": 4.06}, "thermal_conductivity": {"method": "Calculated by the harmonic theory of Allen and Feldman, in r²SCAN+rVV10 without spin, by our plane-wave PAW DFT code. That relaxed the cell's atoms again at its volume, to 0.003 eV/Å, and found its force constants by perturbation theory, at 500 eV and Γ. They were interpolated to 4×4×4 wavevectors, with the long-ranged forces of the Born charges. A mode's diffusivity sums its couplings to the others by the heat flux, and we gave that sum's delta function a Gaussian's standard deviation of 1.3 meV, which is four spacings of the lower half of the modes. The modes have Bose–Einstein statistics, and the structure is frozen at every temperature. Anharmonicity, the long free paths of sound waves, any electrons' heat and a film's interfaces are left out.", "known_error": "It usually reads low, and it failed its check on films. For about 55 bulk oxide glasses at room temperature, it gave a median 0.8 of the measured value, and 0.65 to 1.1 for eight in ten. About a quarter of those were measured as diffusivities, which we multiplied by our own heat capacities. For 19 oxide and nitride films the median was 0.8 too, but that range was 0.5 to 1.6, and it predicted the changes between one laboratory's films no better than assuming none. In–Zn and In–Ga–Zn oxides read 0.45 to 0.75, and no oxide of Hf or Zr could be checked. Other temperatures are nearly unchecked, and the cold values can be much lower still, as Si₃N₄'s was at 100 K.", "cautions": ["Some of these results are doubtful; see the notes after them."], "at_300_k_w_per_m_k": 0.572, "along_x_y_and_z_at_300_k_w_per_m_k": [0.6, 0.604, 0.511], "by_temperature_w_per_m_k": {"100 K": 0.29, "150 K": 0.395, "200 K": 0.472, "250 K": 0.529, "300 K": 0.572, "400 K": 0.631, "500 K": 0.668, "600 K": 0.691}, "notes_on_the_results": {"cautions": ["In this cell, some interpolated modes away from Γ are imaginary, and are left out."]}}, "dielectric_response": {"method": "Perturbation theory in r²SCAN+rVV10 by our DFT code, on a shifted 2×2×2 mesh, with the ions' part from the harmonic modes at Γ. One soft mode can dominate that part in a cell.", "known_error": "These weren't themselves checked against measurements. In 356 oxide cells both constants were a median 2% above those of a method in VASP, whose static constant erred by about 25% against measured oxides. That one was 1.6 to 1.8 times too high for five of nine films with much La or Zr, and only 0.4 to 0.6 of the four highest measured constants, those of Nb₂O₅, SrTa₂O₆, LaLuO₃ and a bismuth borate.", "electronic_dielectric_constant": 3.49, "static_dielectric_constant": 19.4, "mean_born_charges_e": {"Ba": 2.69, "N": -2.37, "O": -2.03, "Si": 2.94}}, "run_times": ["r²SCAN+rVV10 relaxation, perturbation theory with a field and Allen–Feldman sums in our DFT code (103 atoms): 474 s on 16 vCPUs (AMD EPYC)."]}